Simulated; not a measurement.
{"formula": "Ba4Pd2Zn", "space_group": "Cm", "property": "Bader charges", "method": {"name": "r²SCAN, with Bader's analysis of the density", "program": "our DFT code", "known_error": "In our tests on over 100 crystals, our DFT code's and VASP's mean charges of an element differed by 0.01 e in the median, and by about 0.3 e at most, in perchlorates, where our DFT code's match a calculation with all the electrons."}, "notes": ["Sites are numbered by element in the order of the structure's list, and are given only where an element's atoms differ by 0.05 e or more.", "A Bader charge is not an oxidation state: in a salt it's usually smaller, and in an alloy it also counts how the atoms share the space.", "Our own script averages the atoms' charges, and gives any maximum of the density on a bond between two like atoms of a non-metal or metalloid to those atoms.", "Electrons between the atoms, as in an electride, count as an atom's unless the density has a maximum there."], "structure": {"cell": {"a": 12.993, "b": 9.737, "c": 8.773, "beta": 108.69}, "sites": [["Ba", "2a", 0, 0, 0], ["Ba", "2a", 0.0071, 0, 0.5076], ["Ba", "2a", 0.484, 0, 0.9897], ["Ba", "2a", 0.4975, 0, 0.51], ["Ba", "4b", 0.2222, 0.2364, 0.8627], ["Ba", "4b", 0.2424, 0.2377, 0.369], ["Pd", "2a", 0.2735, 0, 0.1363], ["Pd", "2a", 0.2907, 0, 0.6448], ["Pd", "4b", 0.4241, 0.2684, 0.7122], ["Zn", "2a", 0.7816, 0, 0.1412], ["Zn", "2a", 0.8049, 0, 0.6554]], "relaxed_in": "r²SCAN", "starting_structure": "a calculated one from the Alexandria database"}, "values": {"mean_charges_e": {"Ba": 0.99, "Pd": -1.46, "Zn": -1.05}, "charges_of_unlike_sites_e": {"Ba1": 0.99, "Ba2": 0.91, "Ba3": 1.04, "Ba4": 0.97, "Ba5": 1.07, "Ba6": 0.95, "Pd1": -1.66, "Pd2": -1.33, "Pd3": -1.43, "Zn1": -1.44, "Zn2": -0.66}, "mean_basin_volumes_Å3": {"Ba": 36.4, "Pd": 38.1, "Zn": 41.0}}, "ground_state": {"method": "r²SCAN", "program": "our DFT code", "energy_above_hull_meV_per_atom": 65, "magnetic_order": "none"}, "run_times": {"this_property": ["Our DFT code, r²SCAN single point with Bader charges (14 atoms, 180 k-points): 79 s on 16 vCPUs (Intel Xeon)."]}}